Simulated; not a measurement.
{"conductor": "W (bcc)", "boundary": "Σ5 (210)[001] symmetric tilt boundary", "disorientation_deg": 36.9, "guest": "Mg", "series": ["The resistance that guests add to the Σ5 (210)[001] symmetric tilt boundary of W (bcc)", "The resistance that Mg adds to conductors' grain boundaries"], "method": "Landauer transmission at zero bias between two semi-infinite perfect crystals, from plane-wave PAW DFT in our DFT code, in r²SCAN, PBEsol, LAK (the meta-GGA of Lebeda, Aschebrock and Kümmel) and PBEsol+SOC (with spin–orbit coupling), all on one structure. The junction's potential comes from a slab of 277 atoms, with about 15 Å or more of each crystal, k-points that span 38 Å or more, a Gaussian smearing of 0.1 eV and no search for lower electronic states. Each crystal's potential comes from a bulk run of its own. The plane waves fade out smoothly around 330 eV in r²SCAN, 330 eV in PBEsol, 570 eV in LAK and 330 eV in PBEsol+SOC. The conductance per area, G, is averaged over the electrons' energies at 300 K, with the atoms at rest, and is summed over 470 inequivalent k-points in r²SCAN, which the program refined. With G₁ and G₂ the perfect crystals' ballistic conductances, the specific resistance is 1/G − (1/G₁ + 1/G₂)/2, a formula that takes the arriving electrons' directions to be randomised. 1 fΩ m² is 10⁻¹⁵ Ω m². Those sizes and methods are of the cell with 1.11 guests per nm². The clean boundary has the same cutoffs, in its own repeat.", "structure_found_by": "The clean boundary is flat, ordered and at 0 K. 7,752 trials on interatomic potentials, ranked by the learned potential PET-MAD, proposed its forms. r²SCAN relaxed the best in a periodic bicrystal, whose boundaries are about 13 Å apart, and this is the lowest that ended soundly, or the simplest that ties with it. It was then set between two perfect crystals at r²SCAN's lattice, which were held at the offset of that bicrystal's grains, and r²SCAN relaxed the 20 Å between them again, in a slab with about 7 Å or more of each. At 1.11 guests per nm², a learned potential proposed the guest's sites, r²SCAN relaxed 7 of them, and the lowest sound one was taken. Every cell was relaxed as a bicrystal with guests at one of its two boundaries, whose grains could part and slide, and then between perfect crystals as the clean one was. The guests are an ordered array, and not a random one. The dilute guest had no moment over 0.1 μB, so no cell has spin.", "tests": "On 15 ordered grain boundaries in 11 conductors, 25 Å of each crystal in the slab changed the resistance by at most 0.5%. Relaxing a region about 10 Å thicker around each of those boundaries changed its resistance by at most 2%. As a second code, SIESTA with TBtrans repeated 200 of our smaller ordered boundaries in PBEsol, on the same structures and by the same formula. Of those, 95 had a guest, and 183 were drawn at random. It gave no result on 2 more. Our DFT code's whole resistance differed from SIESTA's by a median 1.3%, and by at most 20%. In seven null tests, in which the guest was the host's own atom in a shaken supercell, the resistance came within 1.5% of the clean boundary's, and our margin for a real change is twice that. Without the refined run, what the guests add in the main method moved by a median 0.2% of the clean boundary's resistance, and by at most 3%, in 51 cells of 19 cases. A null test at copper's coherent twin was then 3.6% off, so without that run the margin is 7% at a boundary that reflects under a tenth.", "lab_check": "We found no usable measurement of what a known amount of an impurity adds to a boundary's resistance. On elemental metals' clean boundaries this method missed its lab check, as in earlier studies, since real polycrystals resisted up to several times as much.", "the_dilute_site": {"about": "In r²SCAN, PBEsol and RPBE, on r²SCAN's structures, scaled to each method's lattice, at a fixed length and at 0 K. A negative energy favours the boundary over the guest's lowest site in the bulk. In 20 tests, twice the area moved such an energy by about 0.04 eV on average (3 to 6% of the mean size), and by 0.2 eV at most. The lab check above isn't of these energies.", "sort": "in place of W", "distance_from_the_boundary's_plane_A": 1.17, "segregation_energy_eV": {"r²SCAN": -0.9, "PBEsol": -0.73, "RPBE": -0.8}}, "by_coverage": [{"guests_per_nm2": 1.11, "guests'_spacing_along_their_rows_and_between_those_A": [7.1, 12.7], "doubts": ["Some of these results are doubtful; see the notes after them."], "results": {"r²SCAN": {"specific_resistance_fOhm_m2": 1.53, "conductance_per_fOhm_m2": 0.3701, "perfect_crystal's_ballistic_conductance_per_fOhm_m2": 0.852, "percent_of_channels_reflected": 56.6, "program's_estimate_of_the_k_sum's_error_in_the_conductance_percent": 0.8}, "PBEsol": {"specific_resistance_fOhm_m2": 1.41, "conductance_per_fOhm_m2": 0.403, "perfect_crystal's_ballistic_conductance_per_fOhm_m2": 0.935, "percent_of_channels_reflected": 56.9, "program's_estimate_of_the_k_sum's_error_in_the_conductance_percent": 0.7}, "LAK": {"specific_resistance_fOhm_m2": 1.77, "conductance_per_fOhm_m2": 0.3217, "perfect_crystal's_ballistic_conductance_per_fOhm_m2": 0.747, "percent_of_channels_reflected": 56.9, "program's_estimate_of_the_k_sum's_error_in_the_conductance_percent": 0.7}, "PBEsol+SOC": {"specific_resistance_fOhm_m2": 1.7, "conductance_per_fOhm_m2": 0.3377, "perfect_crystal's_ballistic_conductance_per_fOhm_m2": 0.792, "percent_of_channels_reflected": 57.4, "program's_estimate_of_the_k_sum's_error_in_the_conductance_percent": 1.0}}, "clean_boundary's_specific_resistance_fOhm_m2": {"r²SCAN": 1.41, "PBEsol": 1.33, "LAK": 1.59, "PBEsol+SOC": 1.59}, "added_resistance_fOhm_m2": {"r²SCAN": 0.11, "PBEsol": 0.08, "LAK": 0.18, "PBEsol+SOC": 0.11}, "added_as_percent_of_the_clean": {"r²SCAN": 8, "PBEsol": 6, "LAK": 11, "PBEsol+SOC": 7}, "agreement": "All 4 methods with a value have it raise the resistance, by 6% to 11%.", "in_r²SCAN": {"guest's_neighbours_within_1.25_times_its_shortest_bonds_A": {"W": [2.89, 2.89, 2.92, 2.92, 3.06, 3.08, 3.1, 3.11, 3.14, 3.14, 3.18, 3.23, 3.23, 3.49, 3.52]}, "widening_over_the_clean_boundary_A": 0.02, "grains'_slide_from_the_start_A": 0.04, "largest_change_in_a_distance_under_3.5_A_from_the_start_A": 0.07, "guest's_Bader_charge_e": 1.6}, "notes_on_the_results": {"doubts": ["In r²SCAN and PBEsol and LAK and PBEsol+SOC this cell or the clean one lacks the second, refined self-consistent run, so their difference is less sure.", "In the transmission's longer slab r²SCAN leaves a force of 0.14 eV/Å on a relaxed atom."]}}], "the_boundary": {"about": "In r²SCAN, for the clean boundary in the periodic bicrystal. A bond joins atoms within 3.83 Å. An atom is disturbed if its neighbours lie, as a root mean square, over a tenth of the shortest bond from their places in either grain.", "lattice_constants_A": [3.169, 3.169, 3.169], "energy_J_m2": 2.856, "excess_volume_A3_per_A2": 0.3, "repeat's_area_A2": 89.8, "the_boundary's_plane_is": "no mirror or glide plane", "disturbed_atoms_per_nm2": 36.7, "net_bonds_missing_per_nm2": 4.5, "shortest_distances_A": {"bicrystal": {"W–W": 2.52}, "bulk": {"W–W": 2.74}}}, "structure_at_1.11_guests_per_nm2": {"guest's_place_among_the_atoms_between_counted_from_0": 47, "repeat_in_the_plane_A": [[12.676, 0.0, 0.0], [0.0, 7.0861, 0.0]], "lower_crystal": {"fills_the_heights_below_A": 3.426, "vectors_A": [[3.169, 0.0, 0.0], [0.0, 7.0861, 0.0], [-1.5845, 2.1258, 0.7086]], "atoms_A": [["W", 2.398, 7.089, 6.615]]}, "atoms_between_A": [["W", 8.739, 5.673, 3.773], ["W", 11.908, 5.673, 3.778], ["W", 2.395, 5.673, 3.777], ["W", 5.564, 5.673, 3.773], ["W", 7.152, 0.712, 4.486], ["W", 10.326, 0.713, 4.492], ["W", 0.813, 0.71, 4.495], ["W", 3.977, 0.713, 4.492], ["W", 5.563, 2.832, 5.19], ["W", 8.74, 2.832, 5.19], ["W", 11.909, 2.832, 5.203], ["W", 2.393, 2.832, 5.203], ["W", 3.976, 4.961, 5.902], ["W", 7.152, 4.966, 5.893], ["W", 10.327, 4.961, 5.902], ["W", 0.813, 4.963, 5.915], ["W", 5.56, 0.007, 6.603], ["W", 8.743, 0.007, 6.604], ["W", 2.391, 0.0, 6.628], ["W", 11.912, 0.0, 6.629], ["W", 7.152, 2.122, 7.316], ["W", 3.977, 2.122, 7.339], ["W", 10.325, 2.122, 7.34], ["W", 0.813, 2.122, 7.345], ["W", 5.566, 4.249, 7.986], ["W", 8.737, 4.249, 7.987], ["W", 2.395, 4.245, 8.02], ["W", 11.907, 4.245, 8.021], ["W", 7.151, 6.399, 8.705], ["W", 3.974, 6.39, 8.73], ["W", 10.329, 6.39, 8.732], ["W", 0.813, 6.391, 8.793], ["W", 5.572, 1.41, 9.461], ["W", 8.73, 1.409, 9.462], ["W", 2.407, 1.402, 9.51], ["W", 11.895, 1.401, 9.512], ["W", 7.15, 3.56, 10.098], ["W", 4.009, 3.551, 10.114], ["W", 10.293, 3.55, 10.115], ["W", 0.813, 3.534, 10.142], ["W", 5.581, 5.707, 10.73], ["W", 8.72, 5.705, 10.732], ["W", 2.502, 5.652, 10.854], ["W", 11.801, 5.649, 10.863], ["W", 7.151, 0.731, 11.677], ["W", 3.932, 0.692, 11.729], ["W", 10.368, 0.691, 11.731], ["Mg", 0.81, 0.622, 12.06], ["W", 5.584, 2.901, 12.178], ["W", 8.713, 2.903, 12.178], ["W", 2.439, 3.009, 12.206], ["W", 11.861, 3.012, 12.206], ["W", 7.14, 5.329, 12.91], ["W", 4.619, 5.386, 13.172], ["W", 9.655, 5.393, 13.182], ["W", 2.119, 5.319, 13.455], ["W", 12.153, 5.317, 13.472], ["W", 7.148, 2.951, 14.278], ["W", 3.954, 2.912, 14.306], ["W", 10.34, 2.912, 14.306], ["W", 0.809, 2.877, 14.308], ["W", 5.598, 0.642, 14.697], ["W", 8.694, 0.645, 14.699], ["W", 2.439, 0.726, 14.847], ["W", 11.854, 0.728, 14.849], ["W", 7.146, 5.649, 15.532], ["W", 3.949, 5.693, 15.691], ["W", 10.341, 5.695, 15.697], ["W", 0.809, 5.748, 15.757], ["W", 5.553, 3.551, 16.348], ["W", 8.74, 3.551, 16.349], ["W", 2.376, 3.576, 16.376], ["W", 11.916, 3.577, 16.377], ["W", 7.146, 1.396, 16.963], ["W", 3.978, 1.417, 17.011], ["W", 10.315, 1.418, 17.013], ["W", 0.808, 1.437, 17.048], ["W", 5.569, 6.395, 17.726], ["W", 8.722, 6.395, 17.727], ["W", 2.395, 6.404, 17.77], ["W", 11.897, 6.404, 17.771], ["W", 7.146, 4.256, 18.446], ["W", 3.98, 4.259, 18.475], ["W", 10.312, 4.259, 18.476], ["W", 0.808, 4.263, 18.502], ["W", 5.567, 2.132, 19.14], ["W", 8.724, 2.132, 19.14], ["W", 2.397, 2.135, 19.158], ["W", 11.895, 2.135, 19.159], ["W", 7.146, 0.011, 19.847], ["W", 3.988, 0.016, 19.867], ["W", 10.304, 0.016, 19.868], ["W", 0.808, 0.02, 19.886], ["W", 5.566, 4.973, 20.576], ["W", 2.397, 4.975, 20.587], ["W", 11.895, 4.975, 20.587], ["W", 8.725, 4.973, 20.576], ["W", 7.146, 2.844, 21.278], ["W", 3.983, 2.843, 21.289], ["W", 0.808, 2.845, 21.297], ["W", 10.309, 2.843, 21.289], ["W", 8.726, 0.723, 21.991], ["W", 5.566, 0.723, 21.99], ["W", 2.396, 0.724, 21.998], ["W", 11.896, 0.724, 21.998], ["W", 10.311, 5.684, 22.709], ["W", 7.146, 5.683, 22.705], ["W", 3.981, 5.684, 22.709], ["W", 0.808, 5.684, 22.714]], "upper_crystal": {"fills_the_heights_above_A": 23.059, "vectors_A": [[-3.169, 0.0, 0.0], [0.0, -7.0861, 0.0], [1.5845, -2.1258, 0.7086]], "atoms_A": [["W", 3.977, 7.099, 19.871]]}}, "run_times": ["r²SCAN relaxation between two leads, in our DFT code (189 atoms): 26 s on one H200.", "r²SCAN relaxation of a bicrystal and its third vector, in our DFT code, 2 runs (146 atoms): 124 to 618 s each on 32 vCPUs (Intel Xeon).", "r²SCAN relaxation between two leads, in our DFT code (189 atoms): 29 s on one H100.", "r²SCAN transmission in our DFT code (277 atoms): 583 s on one H100.", "PBEsol transmission in our DFT code (277 atoms): 531 s on one H100.", "LAK transmission in our DFT code, 2 runs (277 atoms): 820 to 870 s each on one H100.", "PBEsol+SOC transmission in our DFT code, 2 runs (277 atoms): 3,503 to 4,887 s each on one H100.", "r²SCAN transmission in our DFT code (277 atoms): 18,783 s on 32 vCPUs (Intel Xeon).", "PBEsol transmission in our DFT code (277 atoms): 10,250 s on 32 vCPUs (AMD EPYC)."]}